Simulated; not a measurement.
{"formula": "HoCrO4F", "space_group": "C2/m", "property": "effective masses", "method": {"name": "r²SCAN without spin–orbit coupling or phonons, as the bare bands' conductivity masses, averaged over each edge's carriers at 300 K", "program": "Our DFT code and BoltzTraP2 26.3.1"}, "notes": ["A carrier's mass is the harmonic mean over directions.", "The distance to the next band is the least at one k-point, among the states within 0.1 eV of the edge.", "Real 4f levels, which are left out, can lie within the gap, and then take the place of a band edge.", "Values are capped at 50 mₑ. A heavier mass is only rough, and the interpolation's noise can make it far too light.", "Coordinates of k are in the reciprocal axes of the conventional cell.", "The remaining notes are on the crystal's structure and ground state.", "Ho is calculated as trivalent, with its 4f electrons held in the core, so their moment and levels are left out. Its PAW file is pslibrary's, regenerated with an added f projector that was set by agreement with VASP.", "The gap in r²SCAN is usually too narrow, but the 4f levels that are left out, above all Pr's and Tb's, can really lie inside a wide gap, and make the real one narrower still."], "caution": "Some of these results are doubtful; see the notes after them.", "structure": {"cell": {"a": 9.157, "b": 7.107, "c": 6.591, "beta": 106.75}, "sites": [["Ho", "4i", 0.2044, 0, 0.1032], ["Cr", "4i", 0.3493, 0, 0.7216], ["O", "4i", 0.2594, 0, 0.4733], ["O", "4i", 0.469, 0, 0.2444], ["O", "8j", 0.1999, 0.3176, 0.1536], ["F", "4i", 0.013, 0, 0.8196]], "relaxed_in": "r²SCAN", "starting_structure": "a calculated one from the Alexandria database"}, "values": {"electron_mass_mₑ": 2.2, "electron_masses_by_direction_mₑ": {"at 8° from [10−1]": 1.7, "along b": 2.5, "at 12° from [101]": 2.7}, "electron_density_of_states_mass_mₑ": 2.2, "effective_density_of_conduction_states_at_300_K_per_cm3": 8e+19, "conduction_bottom_at": "zone-boundary point k = (0, 0, 0.5)", "distance_to_the_next_conduction_band_eV": 0.13, "hole_mass_mₑ": 7.7, "hole_masses_by_direction_mₑ": {"at 5° from c": 3.3, "at 5° from the normal to the bc plane": 12, "along b": "over 50"}, "hole_density_of_states_mass_mₑ": 12, "effective_density_of_valence_states_at_300_K_per_cm3": 1e+21, "valence_top_at": "Γ", "distance_to_the_next_valence_band_eV": 0.16}, "ground_state": {"method": "r²SCAN", "program": "our DFT code", "energy_above_hull_meV_per_atom": 0, "magnetic_order_without_4f_moments": "none"}, "notes_on_the_results": {"notes": ["Holes, whose edge lies at Γ: 3.32 mₑ at 5° from c, 11.9 at 5° from the normal to the bc plane and 190 along b, with a harmonic mean of 7.69. Their density-of-states mass, with all bands and valleys, is 11.8 mₑ. At the edge's own wavevector, the next band lies 0.36 eV lower. Among the states within 0.1 eV of the edge, that vertical distance falls to about 0.16 eV."], "on_the_method": {"known_error": "We have no test on bands as narrow as its holes', whose masses depend strongly on the functional, and whose real carriers often hop as small polarons."}}, "run_times": {"this_property": ["Our DFT code, r²SCAN single point with band energies, 4 runs (14 atoms, 48 k-points): from 10 s (bands at 72 k-points) to 18 s (bands at 320 k-points) on 16 vCPUs (Intel Xeon), summing to 52 s.", "Our DFT code, r²SCAN single point with band energies, 2 runs (14 atoms, 48 k-points): 12 s (bands at 1 k-point) and 20 s (bands at 37 k-points) on 4 vCPUs (Intel Xeon).", "BoltzTraP2, band interpolation and Boltzmann transport (14 atoms, 8 bands, 362 irreducible k-points): 7 s on 4 vCPUs (Intel Xeon).", "Together these used 16 vCPU-minutes."]}}